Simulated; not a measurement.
{"formula": "AlWO4", "space_group": "C2/m", "property": "refractive index and optical absorption", "method": {"name": "r²SCAN+U by independent particles, moved to HSE06's gap, without excitons, local fields, phonons or spin–orbit coupling", "program": "dft", "known_error": "In our tests on 54 crystals with direct gaps over 1.2 eV, it missed the refractive index measured below the gap by 3% on average, while Abbe numbers were about a quarter too high, and absorption near the edge was often only half the measured."}, "notes": ["If p, d or f levels of W form a band edge, spin–orbit coupling mixes them, which can brighten a weak or forbidden transition, though not one that parity forbids, and can shrink the spread between polarisations.", "The onsets share the error of HSE06's gap. In our tests on 25 oxides of early transition metals to which it gave 2 to 4 eV, HSE06 missed the measured gap, mostly an edge of absorption, by 0.4 eV on average, and was usually too wide.", "Coordinates of k are in the reciprocal axes of the conventional cell.", "The remaining notes are on the crystal's structure and ground state.", "In our tests on oxides, the gap in r²SCAN with a U missed measured ones by 0.5 eV on average, and was about as often too wide as too narrow."], "caution": "Some of these results are doubtful; see the notes after them.", "values": {"refractive_index_at_long_wavelengths": 2.35, "electronic_permittivity": 5.54, "refractive_index_at_589_nm": 2.49, "refractive_index_at_589_nm_by_polarisation": {"at 42° from a": 2.2, "at 45° from c": 2.41, "along b": 2.82}, "birefringence_at_long_wavelengths": 0.489, "birefringence_at_589_nm": 0.628, "abbe_number": null, "onset_of_direct_absorption_at_1_per_μm_eV": 2.5, "onset_above_band_gap_eV": 0.17, "onset_of_direct_absorption_at_10_per_μm_eV": 3.85, "direct_absorption_at_589_nm_per_μm": 0, "efficiency_of_an_ideal_solar_cell_0.5_μm_thick_by_direct_absorption_percent": 7.9}, "structure": {"cell": {"a": 9.114, "b": 5.726, "c": 4.562, "beta": 92.34}, "sites": [["Al", "4i", 0.2393, 0, 0.5108], ["W", "4g", 0, 0.2721, 0], ["O", "4i", 0.0973, 0, 0.8007], ["O", "4i", 0.385, 0, 0.2221], ["O", "8j", 0.1506, 0.2544, 0.3027]], "relaxed_in": "r²SCAN+U (U = 3 eV on W)", "starting_structure": "a measured one from the Crystallography Open Database"}, "ground_state": {"method": "r²SCAN+U", "program": "dft", "energy_above_hull_meV_per_atom": 0, "magnetic_order": "none"}, "notes_on_the_results": {"notes": ["Every transition is moved up by 0.27 eV, which makes the least direct gap 2.38 eV, as in HSE06. The band gap in HSE06 is 2.33 eV, and without phonons nothing is absorbed between the two.", "The transition across r²SCAN+U's least direct gap, at the zone-boundary point k = (0, 0, 0.5), is forbidden or nearly so: its Kane energy 2|p|²/m is under 0.01 eV. The first transition at that point whose mean Kane energy is 1 eV or more lies 1.91 eV higher.", "Some polarisation reaches 1 per μm at 2.46 eV, but from 3.00 to 3.35 eV none does, and only at 3.69 eV do they all.", "Up to 9 eV, the mean ε₂, smoothed, has peaks of 0.21 at 2.6 eV, 13 at 4.2 eV and 6.9 at 5.6 eV.", "The mean index rises by 0.1237 from 656 to 486 nm, for an Abbe number of 12.1, which doesn't count, since the crystal absorbs at or near those wavelengths.", "Sunlight (AM1.5G) offers 8.5 mA/cm² above the band gap of 2.33 eV, of which a film 500 nm thick on a mirror, with no reflection at its front, absorbs 4.3. With only the radiative loss of a perfect absorber with that gap, a film's efficiency would be 7.9%.", "A weaker band lies below the main absorption, and the onset at 1 per μm may be either's.", "The remaining notes are on the crystal's structure and ground state.", "Two compounds that might be among its lowest competing phases, W₈O₂₁ (from the Materials Project, space group Pbam, with 116 atoms in its primitive cell) and W₂₅O₇₃ (from the Materials Project, space group P2/c, with 196 atoms in its primitive cell), went uncalculated, so the energy above the hull may be too low."]}, "run_times": {"this_property": ["HSE06 single point with band energies (12 atoms, 80 k-points, bands at 5 k-points): 53 s on 16 vCPUs (AMD EPYC).", "r²SCAN+U single point with independent-particle optics, 2 runs (12 atoms, 320 k-points): 17 s (1 k-point for the optics, 27 empty bands) and 11 min (40 empty bands) on 4 vCPUs (AMD EPYC).", "Together these used 60 vCPU-minutes."]}}